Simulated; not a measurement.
{"formula": "Nb2P4O15", "space_group": "P2_1", "property": "point defect", "of": {"defect": "Ti on Nb's site", "site": ["Nb", "2a", 0.1961, 0, 0.4017]}, "method": {"name": "r²SCAN supercell at one k-point, searched from several starting structures in PBEsol, corrected for its size, and set against HSE06's band edges", "program": "VASP 6.6.1, with our DFT code for the band edges and the permittivity, and pydefect 0.10.1 for the correction", "known_error": "Twenty-four acceptors' levels were 0.26 eV from measured ones on average, and mostly too deep; formation energies were 0.5 eV off for Schottky and Frenkel pairs, nearly all in halides, and a like calculation of neutral oxygen vacancies was 0.8 eV off."}, "notes": ["This Ti has no valence electron left to give once the defect's charge is −1, so at +1 and +3 the further holes are on the host's atoms. Only the nearest neighbours are listed, so longer bonds may be left out.", "The remaining notes are on the crystal's structure and ground state.", "In a wide-gap oxide of Ti, V, Nb, Ta, Mo or W, the gap in r²SCAN is typically 0 to 15% below the measured edge of absorption, by our tests."], "caution": "Some of these results are doubtful; see the notes after them.", "structure": {"cell": {"a": 8.435, "b": 6.649, "c": 10.951, "beta": 105.79}, "sites": [["Nb", "2a", 0.1961, 0, 0.4017], ["Nb", "2a", 0.2158, 0.9766, 0.8975], ["P", "2a", 0.1732, 0.6731, 0.1432], ["P", "2a", 0.1901, 0.2971, 0.6577], ["P", "2a", 0.413, 0.6149, 0.6113], ["P", "2a", 0.4163, 0.3512, 0.1456], ["O", "2a", 0.0153, 0.5566, 0.094], ["O", "2a", 0.0355, 0.4152, 0.5983], ["O", "2a", 0.1606, 0.2149, 0.3159], ["O", "2a", 0.1707, 0.809, 0.7769], ["O", "2a", 0.1735, 0.809, 0.2534], ["O", "2a", 0.1993, 0.2271, 0.7909], ["O", "2a", 0.2193, 0.1273, 0.5739], ["O", "2a", 0.2218, 0.7826, 0.0376], ["O", "2a", 0.2815, 0.7108, 0.5113], ["O", "2a", 0.3089, 0.1986, 0.0661], ["O", "2a", 0.319, 0.5193, 0.1975], ["O", "2a", 0.3451, 0.4425, 0.6823], ["O", "2a", 0.4463, 0.0215, 0.4294], ["O", "2a", 0.464, 0.957, 0.9143], ["O", "2a", 0.4818, 0.7692, 0.7213]], "relaxed_in": "r²SCAN", "starting_structure": "a calculated one from the Materials Project"}, "values": {"stable_charges": null, "transition_levels": null}, "ground_state": {"method": "r²SCAN", "program": "our DFT code", "energy_above_hull_meV_per_atom": 15, "magnetic_order": "none"}, "notes_on_the_results": {"notes": ["Charges from +3 to −1 were calculated, in a supercell of 84 atoms whose images lie 10.7 Å apart. There, at one mean-value k-point, away from Γ, VASP relaxed 18 defect structures with PBEsol, and then, with r²SCAN, the best at each charge that the defect held. A relaxation stops, often at its first step in the second functional, once it is predicted to gain under 4 meV more in the first or 8 meV in the second, and that gain is counted. One that runs out of steps may have up to 50 meV left. The size correction (after Kumagai and Oba) uses a static permittivity of 6.6 to 8.3 by axis. Of three sites it is on the one that is lowest at a charge of −1, by 0.00 and 0.02 eV in PBEsol. Its other charges were started only there, and on another site its levels may differ. Of the four sites that Nb has, only three were calculated.", "The band edges are HSE06's, by our DFT code, 5.3 eV apart. Aligned by the mean electrostatic potential, HSE06's valence-band top lies 0.81 eV below r²SCAN's, and its conduction-band bottom 0.46 eV above r²SCAN's, whose gap is 4.08 eV with the supercell's settings. Unless it is said below, a deep level stays put while those edges move, so its depth changes by that edge's shift.", "The defect's levels aren't settled, since at a charge of +2 and +1 the whole cell rearranged. Started from the same rearrangement, the perfect supercell gains nothing that matters in PBEsol, so the rearrangement is the defect's own, and reaches too far for this cell.", "The study goes on without counting those runs of the defect, so none of the numbers below is settled. As the Fermi level rises through the gap, the defect's charge goes from +3 to +1, then 0, then −1. (+3/+1) lies 1.37 eV above the valence-band top and 3.98 eV below the conduction-band bottom. It takes more than one electron at once (negative U), and there the charge +2 lies 0.66 eV higher. (+1/0) lies 1.64 eV above the valence-band top and 3.70 eV below the conduction-band bottom. (0/−1) lies 2.28 eV above the valence-band top and 3.06 eV below the conduction-band bottom. A missing state could only deepen the acceptor level.", "At a charge of −1, it has 5 O at 1.64 to 2.04 Å, where Nb had 5 O at 1.69 to 2.05 Å. At a charge of 0, with one unpaired electron and 76% of the atoms' spin on one O, it has 6 O at 1.83 to 2.08 Å, where Nb had 6 O at 1.69 to 2.28 Å. At a charge of +1, it has 6 O at 1.86 to 2.19 Å, where Nb had 5 O at 1.69 to 2.05 Å, and lies 0.4 Å off the site, and one O atom has moved 1.3 Å off its site, and two O have formed a bond of 1.49 Å. At a charge of +3, it has 5 O at 1.87 to 1.94 Å, where Nb had 5 O at 1.69 to 2.05 Å (of which 1 O is now 2.40 Å away), and lies 0.3 Å off the site, and 6 O atoms have moved 0.7 to 0.9 Å off their sites, and two O have formed a bond of 1.24 Å.", "Formation energy, not settled: 1.67 eV with the Fermi level in mid-gap (−2.32 eV at the valence-band top and −1.00 eV at the conduction-band bottom), under the conditions of growth that favour the defect most, with chemical potentials, counted from the elements at 0 K, of −9.98 eV for Ti and −8.82 eV for Nb, in equilibrium with O₂ gas at 1000 K and 1 bar, solid P₂O₅ from the Materials Project, solid Nb₅O₂(PO₄)₇ and solid TiNb(PO₄)₃ from the Materials Project. Where the energy is below zero, the defect would form until it had moved the Fermi level. These energies put the crystal 15 meV per atom above its competing phases of other formulas, which is within the functional's error, so it is taken as level with them, which narrows the chemical potentials' range or fixes them.", "At a charge of 0 the defect can capture an electron from the conduction-band bottom, which frees 3.06 eV. Its luminescence isn't settled, since its levels aren't, so these numbers are only for information. The atoms then move, by 3.5 amu^½ Å in mass-weighted distance, and give 1.77 eV to phonons, so the emission peaks at 1.29 eV. Of that relaxation, 0.38 eV is the correction for the cell's size, mostly for the ions' polarisation beyond it. The motion and its forces are only those within the cell. By the forces that set off that motion, the phonons' mean energy is 82 meV, and so the Huang–Rhys factor is 21. That makes the band 0.90 eV wide at half its height in the cold, and 0.94 eV at 300 K. The two states' parabolas cross 0.24 eV up, which is the classical barrier to capture without light. Any error in HSE06's gap passes into these energies.", "At a charge of +2 and +1 at least one starting structure didn't settle, or rearranged the whole cell, and is left out. Where Ti has a partly filled d or f shell, its levels are less sure, since r²SCAN misplaces such a shell.", "These further numbers aren't settled. States at a charge of +2 and +1 aren't counted, since the whole cell rearranged. If they are counted, then by r²SCAN's own states, at +3, +2, +1, 0 and −1, (+2/+1) lies 1.79 eV above the valence-band top, and (+1/−1) lies 2.44 eV above the valence-band top.", "The remaining notes are on the crystal's structure and ground state.", "The crystal's relaxation began in space group P1 with 42 atoms in the primitive cell, and ended within 0.03 Å of the higher symmetry of space group P2_1."]}, "run_times": {"this_property": ["Our DFT code, r²SCAN single point, 2 runs (42 atoms): 22 s (18 k-points) and 73 s (72 k-points) on 16 vCPUs (Intel Xeon).", "Our DFT code, HSE06 single point with band energies (42 atoms, 12 k-points, bands at 1 k-point): 7.6 min on 16 vCPUs (Intel Xeon).", "Our DFT code, r²SCAN single point with band energies (42 atoms, 45 k-points, bands at 4 k-points): 46 s on 16 vCPUs (Intel Xeon).", "Our DFT code, r²SCAN DFPT Γ-point phonons, permittivity and Born charges with their ground state (42 atoms, 18 k-points, further k-points of its own for the field's response): 4.5 min on 16 vCPUs (AMD EPYC).", "pydefect, finite-size charge corrections, 23 runs: 1 to 7 s each on 4 vCPUs, summing to 59 s.", "Its runs, timed or not, include those on the perfect crystal, and any on an element, but not those behind its hull of competing phases."]}}